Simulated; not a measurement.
{"material": "amorphous Al₇₄Si₁₈B₈ oxynitride with 34% N", "nominal_atomic_percent": {"Al": 31.37, "B": 3.39, "N": 19.59, "O": 38.02, "Si": 7.63}, "how_its_cells_were_made": "The learned potential PET-MAD-S 1.6 cooled 6 melts of about 100 atoms (starting temperature 3800 to 4300 K) at 100 to 120 K/ps, with its pressure corrected to DFT's, to 45% of their starting temperature, and then to 300 K in a few ps. VASP, in r²SCAN+rVV10 without spin, then relaxed each glass's atoms and volume at 0 K. Springs kept the hot anions from pairing. So fast a quench leaves more disorder than a real glass has, and the composition may really crystallise or unmix.", "cell": "Number 1 of 6. One cell's values scatter about the glass's.", "atoms_in_the_cell": {"Al": 30, "B": 3, "N": 19, "O": 37, "Si": 8}, "structure": {"method": "A learned potential's quench, last relaxed in r²SCAN+rVV10 by our DFT code.", "cubic_cell_side_angstrom": 10.325, "positions_angstrom": {"Al": [[1.27, 4.24, 1.43], [9.71, 6.18, 2.72], [5.22, 7.6, 2.57], [4.54, 0.58, 6.29], [0.08, 1.92, 3.16], [0.31, 9.94, 8.26], [6.27, 3.17, 0.41], [3.79, 1.66, 0.45], [1.28, 7.14, 8.15], [8.26, 0.56, 9.95], [7.28, 7.86, 10.32], [9.79, 8.04, 0.25], [9.86, 2.6, 5.77], [5.63, 10.12, 9.02], [9.38, 8.27, 6.15], [9.27, 5.36, 9.2], [4.44, 7.54, 9.27], [5.45, 3.46, 5.65], [6.73, 5.63, 2.2], [2.58, 3.26, 5.38], [3.07, 8.89, 3.88], [7.53, 1.88, 3.81], [8.94, 3.4, 1.25], [7.45, 3.57, 8.17], [7.74, 4.61, 4.74], [7.72, 0.95, 6.68], [5.54, 9.92, 4.02], [4.86, 4.98, 8.7], [7.66, 7.54, 4.41], [3.86, 4.82, 1.2]], "B": [[3.05, 9.32, 7.85], [6.35, 0.86, 1.44], [4.34, 9.47, 1.12]], "N": [[1.29, 8.86, 4.16], [5.21, 0.31, 0.62], [7.77, 7.39, 6.22], [0.47, 6.01, 4.13], [5.98, 3.7, 9.11], [10.1, 7.81, 1.98], [4.94, 5.78, 2.64], [9.23, 4.29, 5.71], [7.97, 5.96, 3.49], [7.35, 1.65, 0.8], [2.55, 4.81, 2.52], [4.32, 9.97, 7.81], [4.32, 9.2, 2.53], [8.97, 3.5, 9.51], [10.17, 0.87, 9.68], [3.13, 7.03, 4.41], [0.01, 0.25, 2.36], [0.59, 7.06, 6.38], [0.45, 2.6, 1.43]], "O": [[1.49, 4.39, 6.11], [4.36, 5.94, 10.13], [1.87, 9.93, 7.52], [3.93, 4.32, 4.8], [6.45, 0.72, 2.87], [7.31, 4.28, 1.3], [2.97, 7.89, 8.19], [6.18, 8.28, 3.93], [3.39, 4.45, 7.94], [7.2, 0.53, 8.47], [6.56, 7.28, 1.43], [9.95, 4.97, 1.44], [4.03, 2.27, 5.98], [3.47, 2.09, 9.15], [1.01, 2.3, 4.69], [5.49, 6.43, 7.87], [8.83, 2.78, 3.02], [9.43, 1.96, 7.38], [7.93, 5.33, 7.96], [8.38, 9.23, 0.17], [0.46, 8.42, 9.18], [3.83, 8.62, 0.22], [6.37, 5.09, 5.9], [1.19, 2.95, 8.36], [3.95, 10.04, 4.88], [2.35, 0.76, 0.92], [6.87, 2.63, 6.76], [6.57, 3.27, 4.24], [0.58, 5.76, 8.89], [6.26, 0.39, 5.58], [8.62, 6.78, 10.03], [8.66, 1.38, 5.1], [9.33, 9.74, 7.1], [4.65, 3.09, 1.18], [9.06, 8.7, 4.33], [2.43, 4.14, 0.06], [6.04, 8.41, 9.29]], "Si": [[3.56, 5.52, 3.68], [0.75, 0.99, 0.97], [10.29, 9.03, 3.12], [1.45, 7.25, 4.75], [10.08, 2.43, 8.82], [2.63, 3.43, 8.91], [6.89, 6.23, 7.01], [0.24, 5.32, 5.66]]}}, "density": {"method": "The volume that VASP's r²SCAN+rVV10 gave after the learned potential's quench.", "known_error": "It was 4% from the measured density (root mean square) in 45 oxide glasses and dense films.", "g_per_cm3": 2.9}, "thermal_conductivity": {"method": "Calculated by the harmonic theory of Allen and Feldman, in r²SCAN+rVV10 without spin, by our plane-wave PAW DFT code. That relaxed the cell's atoms again at its volume, to 0.003 eV/Å, and found its force constants by perturbation theory, at 500 eV and Γ. They were interpolated to 4×4×4 wavevectors, with the long-ranged forces of the Born charges. A mode's diffusivity sums its couplings to the others by the heat flux, and we gave that sum's delta function a Gaussian's standard deviation of 1.7 meV, which is four spacings of the lower half of the modes. The modes have Bose–Einstein statistics, and the structure is frozen at every temperature. Anharmonicity, the long free paths of sound waves, any electrons' heat and a film's interfaces are left out.", "known_error": "It usually reads low, and it failed its check on films. For about 55 bulk oxide glasses at room temperature, it gave a median 0.8 of the measured value, and 0.65 to 1.1 for eight in ten. About a quarter of those were measured as diffusivities, which we multiplied by our own heat capacities. For 19 oxide and nitride films the median was 0.8 too, but that range was 0.5 to 1.6, and it predicted the changes between one laboratory's films no better than assuming none. In–Zn and In–Ga–Zn oxides read 0.45 to 0.75, and no oxide of Hf or Zr could be checked. Other temperatures are nearly unchecked, and the cold values can be much lower still, as Si₃N₄'s was at 100 K.", "at_300_k_w_per_m_k": 1.28, "along_x_y_and_z_at_300_k_w_per_m_k": [1.4, 1.28, 1.15], "by_temperature_w_per_m_k": {"100 K": 0.503, "150 K": 0.787, "200 K": 1.0, "250 K": 1.16, "300 K": 1.28, "400 K": 1.43, "500 K": 1.52, "600 K": 1.57}}, "dielectric_response": {"method": "Perturbation theory in r²SCAN+rVV10 by our DFT code, on a shifted 2×2×2 mesh, with the ions' part from the harmonic modes at Γ. One soft mode can dominate that part in a cell.", "known_error": "These weren't themselves checked against measurements. In 356 oxide cells both constants were a median 2% above those of a method in VASP, whose static constant erred by about 25% against measured oxides. That one was 1.6 to 1.8 times too high for five of nine films with much La or Zr, and only 0.4 to 0.6 of the four highest measured constants, those of Nb₂O₅, SrTa₂O₆, LaLuO₃ and a bismuth borate.", "electronic_dielectric_constant": 3.11, "static_dielectric_constant": 7.51, "mean_born_charges_e": {"Al": 2.72, "B": 2.1, "N": -2.19, "O": -1.9, "Si": 3.01}}, "run_times": ["r²SCAN+rVV10 relaxation, perturbation theory with a field and Allen–Feldman sums in our DFT code (97 atoms): 318 s on 16 vCPUs (AMD EPYC)."]}